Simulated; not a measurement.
{"formula": "Ta3AlB4", "space_group": "Pmmm", "property": "Bader charges", "method": {"name": "r²SCAN, with Bader's analysis of the density", "program": "our DFT code", "known_error": "In our tests on over 100 crystals, our DFT code's and VASP's mean charges of an element differed by 0.01 e in the median, and by about 0.3 e at most, in perchlorates, where our DFT code's match a calculation with all the electrons."}, "notes": ["Sites are numbered by element in the order of the structure's list, and are given only where an element's atoms differ by 0.05 e or more.", "A Bader charge is not an oxidation state: in a salt it's usually smaller, and in an alloy it also counts how the atoms share the space.", "Our own script averages the atoms' charges, and gives any maximum of the density on a bond between two like atoms of a non-metal or metalloid to those atoms.", "Electrons between the atoms, as in an electride, count as an atom's unless the density has a maximum there.", "The values leave out spin–orbit coupling."], "values": {"mean_charges_e": {"Ta": 1.03, "Al": 1.22, "B": -1.07}, "charges_of_unlike_sites_e": {"Ta1": 1.56, "Ta2": 0.76, "B1": -1.32, "B2": -0.83}, "mean_basin_volumes_Å3": {"Ta": 13.6, "Al": 8.8, "B": 9.2}}, "structure": {"cell": {"a": 3.102, "b": 3.285, "c": 8.503}, "sites": [["Ta", "1a", 0, 0, 0], ["Ta", "2s", 0.5, 0, 0.3068], ["Al", "1g", 0, 0.5, 0.5], ["B", "2r", 0, 0.5, 0.2173], ["B", "2t", 0.5, 0.5, 0.1079]], "relaxed_in": "r²SCAN", "starting_structure": "a calculated one from the Open Quantum Materials Database"}, "ground_state": {"method": "r²SCAN", "program": "our DFT code", "energy_above_hull_meV_per_atom": 97, "magnetic_order": "none"}, "run_times": {"this_property": ["Our DFT code, r²SCAN single point with Bader charges (8 atoms, 968 k-points): 58 s on 4 vCPUs (Intel Xeon)."]}}